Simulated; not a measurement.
{"formula": "K3NdY2Se6", "space_group": "C2/m", "property": "effective masses", "method": {"name": "r²SCAN+rVV10 without spin–orbit coupling or phonons, as the bare bands' conductivity masses, averaged over each edge's carriers at 300 K", "program": "Our DFT code and BoltzTraP2 26.3.1", "known_error": "We have no test with 4f electrons in the core, and in our tests against HSE06 with spin–orbit coupling, r²SCAN's mean masses were 8% off for the electrons of 12 semiconductors and 13% off for the holes of nine, which were mostly too light."}, "notes": ["A carrier's mass is the harmonic mean over directions.", "The distance to the next band is the least at one k-point, among the states within 0.1 eV of the edge.", "Real 4f levels, which are left out, can lie within the gap, and then take the place of a band edge.", "Coordinates of k are in the reciprocal axes of the conventional cell.", "The remaining notes are on the crystal's structure and ground state.", "Nd is calculated as trivalent, with its 4f electrons held in the core, so their moment and levels are left out. Its PAW file is pslibrary's, regenerated with an added f projector that was set by agreement with VASP.", "The gap in r²SCAN+rVV10 is usually too narrow, but the 4f levels that are left out, above all Pr's and Tb's, can really lie inside a wide gap, and make the real one narrower still."], "structure": {"cell": {"a": 7.316, "b": 12.669, "c": 7.945, "beta": 107.89}, "sites": [["K", "2a", 0, 0, 0], ["K", "4g", 0, 0.335, 0], ["Nd", "2d", 0, 0.5, 0.5], ["Y", "4h", 0, 0.1669, 0.5], ["Se", "4i", 0.2289, 0, 0.7097], ["Se", "8j", 0.2407, 0.3295, 0.7103]], "relaxed_in": "r²SCAN+rVV10", "starting_structure": "a calculated one from the Alexandria database"}, "values": {"electron_mass_mₑ": 0.54, "electron_masses_by_direction_mₑ": {"along b": 0.48, "along a": 0.48, "normal to the ab plane": 0.73}, "electron_density_of_states_mass_mₑ": 1.4, "effective_density_of_conduction_states_at_300_K_per_cm3": 4.1e+19, "conduction_bottom_at": "zone-boundary point k = (0, 1, 0)", "distance_to_the_next_conduction_band_eV": 0.36, "hole_mass_mₑ": 0.73, "hole_masses_by_direction_mₑ": {"along a": 0.53, "along b": 0.53, "normal to the ab plane": 2.9}, "hole_density_of_states_mass_mₑ": 1.4, "effective_density_of_valence_states_at_300_K_per_cm3": 4.1e+19, "valence_top_at": "Γ", "distance_to_the_next_valence_band_eV": 0.0}, "ground_state": {"method": "r²SCAN+rVV10", "program": "our DFT code", "energy_above_hull_meV_per_atom": 3, "magnetic_order_without_4f_moments": "none"}, "notes_on_the_results": {"notes": ["Two bands meet at the valence top, to within 5 meV."]}, "run_times": {"this_property": ["Our DFT code, r²SCAN+rVV10 single point with band energies, 6 runs (12 atoms, 24 k-points): from 11 s (bands at 53 k-points) to 50 s (bands at 320 k-points) on 16 vCPUs (Intel Xeon), summing to 3.3 min.", "BoltzTraP2, band interpolation and Boltzmann transport (12 atoms, 6 bands, 771 irreducible k-points): 33 s on 4 vCPUs (AMD EPYC).", "Together these used 54 vCPU-minutes."]}}